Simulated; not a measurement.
{"formula": "HgZnTe2", "space_group": "Pmn2_1", "property": "Seebeck coefficient against doping and temperature", "of": {"carriers": "electrons"}, "method": {"name": "Boltzmann equation at a constant relaxation time, on HSE06's bands with spin–orbit coupling, as our own script fitted them to its levels and r²SCAN's", "program": "The DFT code and BoltzTraP2 26.3.1", "known_error": "In our tests on 16 doped crystals with gaps under 1 eV in r²SCAN, it missed 66 measured coefficients by 20 μV/K in the median, and nine in ten by under 70. Our checks add no k-points between the lines that a note describes, so a value can occasionally be off by several times what they show, above all where many bands cross near an edge, as in a supercell."}, "notes": ["Each mass is that of one parabolic band with as many electrons and the same conductivity or Seebeck coefficient. Those are of the electrons alone, and count the undoped crystal's own among them.", "The values without an axis are for grains of all orientations side by side.", "While one sign of carrier conducts, the coefficient depends on how the relaxation time changes with energy, and not on its length. The second set of values has scattering in proportion to the density of states, which in doped crystals missed measurements by more, nearly always falling short, and sometimes had the wrong sign.", "The highest power factor is sought among the dopings of 10¹⁷ to 10²¹ per cm³ that give the coefficient the carriers' own sign, and leave the Fermi level within 0.5 eV of the gap.", "Doping only moves the Fermi level in the static crystal's bands, which is crude at 10²¹ per cm³. Phonon drag and polarons are left out, and whether the crystal can be so doped or so heated isn't calculated.", "The remaining notes are on the crystal's structure and ground state.", "The ground state's two gaps alone don't show whether spin–orbit coupling has inverted the bands.", "With spin–orbit coupling a gap in r²SCAN+rVV10 is usually too narrow, unless the bands are inverted, so it needn't be nearer the real one than the gap without."], "caution": "Some of these results are doubtful; see the notes after them.", "structure": {"cell": {"a": 4.439, "b": 8.916, "c": 6.302}, "sites": [["Hg", "2a", 0, 0.1388, 0], ["Zn", "2a", 0, 0.6185, -0.0003], ["Te", "2a", 0, 0.3907, 0.2679], ["Te", "2a", 0, 0.8652, 0.2264]], "relaxed_in": "r²SCAN+rVV10", "starting_structure": "a calculated one from the Alexandria database"}, "values": {"net_doping_per_cm3": [1e+18, 1e+19, 1e+20, 1e+21], "seebeck_coefficient_microvolt_per_K": {"300 K": [-157, -49, null, null], "600 K": [-244, -96, null, null], "900 K": [-299, -138, null, null]}, "seebeck_coefficient_with_scattering_by_density_of_states_microvolt_per_K": {"300 K": [-108, -15, null, null], "600 K": [-182, -39, null, null], "900 K": [-231, -68, null, null]}, "seebeck_coefficient_by_axis_microvolt_per_K": {"a": {"300 K": [-156, -48, null, null], "600 K": [-243, -95, null, null], "900 K": [-295, -137, null, null]}, "b": {"300 K": [-157, -49, null, null], "600 K": [-245, -96, null, null], "900 K": [-301, -140, null, null]}, "c": {"300 K": [-158, -49, null, null], "600 K": [-245, -96, null, null], "900 K": [-300, -139, null, null]}}, "conductivity_over_relaxation_time_1e18_per_ohm_m_s": {"300 K": [0.38, 2.8, null, null], "600 K": [0.34, 2.7, null, null], "900 K": [0.3, 2.5, null, null]}, "conductivity_over_relaxation_time_by_axis_1e18_per_ohm_m_s": {"a": {"300 K": [0.39, 2.8, null, null], "600 K": [0.34, 2.7, null, null], "900 K": [0.3, 2.5, null, null]}, "b": {"300 K": [0.4, 3.0, null, null], "600 K": [0.35, 2.8, null, null], "900 K": [0.31, 2.6, null, null]}, "c": {"300 K": [0.36, 2.7, null, null], "600 K": [0.32, 2.6, null, null], "900 K": [0.29, 2.4, null, null]}}, "undoped_seebeck_coefficient_microvolt_per_K": {"600 K": -419, "900 K": -278}, "undoped_seebeck_coefficient_with_scattering_by_density_of_states_microvolt_per_K": {"600 K": -587, "900 K": -387}, "undoped_seebeck_coefficient_by_axis_microvolt_per_K": {"a": {"600 K": -313, "900 K": -205}, "b": {"600 K": -522, "900 K": -351}, "c": {"600 K": -436, "900 K": -286}}, "undoped_conductivity_over_relaxation_time_1e18_per_ohm_m_s": {"600 K": 0.0029, "900 K": 0.051}, "undoped_conductivity_over_relaxation_time_by_axis_1e18_per_ohm_m_s": {"a": {"600 K": 0.0031, "900 K": 0.055}, "b": {"600 K": 0.0028, "900 K": 0.05}, "c": {"600 K": 0.0027, "900 K": 0.048}}, "undoped_carriers_of_each_sign_per_cm3": {"600 K": 7000000000000000.0, "900 K": 1.4e+17}, "fermi_level_above_the_conduction_band_bottom_eV": {"300 K": [0.04, 0.21, null, null], "600 K": [0.0, 0.2, null, null], "900 K": [-0.07, 0.17, null, null]}, "conductivity_mass_in_electron_masses": {"300 K": [0.074, 0.099, null, null], "600 K": [0.084, 0.1, null, null], "900 K": [0.096, 0.11, null, null]}, "seebeck_mass_in_electron_masses": {"300 K": [0.065, 0.076, null, null], "600 K": [0.07, 0.079, null, null], "900 K": [0.076, 0.084, null, null]}, "highest_power_factor_over_relaxation_time_1e10_W_per_m_K2_s": {"300 K": 0.95, "600 K": 2.6, "900 K": 4.7}, "doping_at_that_power_factor_per_cm3": {"300 K": 1e+18, "600 K": 5e+18, "900 K": 1e+19}, "seebeck_coefficient_at_that_power_factor_microvolt_per_K": {"300 K": -137, "600 K": -136, "900 K": -130}, "gap_of_these_bands_eV": 0.69}, "ground_state": {"method": "r²SCAN+rVV10", "program": "dft", "energy_above_hull_meV_per_atom": 8, "magnetic_order": "none"}, "notes_on_the_results": {"notes": ["The bands are r²SCAN's, corrected by a fit to HSE06's own levels at 38 k-points. Near the edges the fit misses a point that is left out of it by about 6 meV, on average.", "The bands have a gap of 0.69 eV, against a gap of 0.31 eV in r²SCAN with spin–orbit coupling. HSE06 was made self-consistent on a thin k-mesh, which can widen a narrow gap by about 0.05 eV.", "Within 0.3 eV of their bottom, the conduction bands have minima at Γ (one valley).", "The sums count the calculated bands' states within 1.2 eV of the band edges, with BoltzTraP2's limit on the Fermi function's argument (fd._FD_XMAX) set to 60. For the second set, our script finds the mean squared velocity at each energy in bins of 0.005 meV, on up to eight randomly shifted k-meshes.", "BoltzTraP2 interpolated the bands from 473 k-points that symmetry leaves distinct, and misses further points near the edges by about 1 meV. The crystal's lattice planes lie up to 8.9 Å apart, so each k-point near a band edge was put on a line of 12 across the zone, at right angles to those planes. As a check, the sums were repeated with lines of half as many, and with a Fourier series that is smoother from one line to the next, each time with other random shifts. That changes the given tables of Seebeck coefficients and conductivities by 4% or less, with a coefficient's size taken as at least 86 μV/K and at most 500.", "The undoped values hang on the gap, and the coefficient above all on the assumption that electrons and holes have the same relaxation time. At 600 K they hold only for a perfect crystal, since a real one's defects can outnumber so few carriers. At 300 K so few carriers cross the gap that they aren't given.", "A null Seebeck coefficient at one doping is where the Fermi level would lie over 0.5 eV beyond the gap, which wasn't calculated.", "The remaining notes are on the crystal's structure and ground state.", "Another structure of this formula, one built by analogy in space group I-42d, lies 6 meV per atom below the crystal.", "In r²SCAN+rVV10, a gap as narrow as this crystal's is often half the real one, or less."]}, "run_times": {"this_property": ["r²SCAN single point, 2 runs (8 atoms): 8 s (36 k-points) and 16 s (144 k-points) on 4 vCPUs (AMD EPYC).", "r²SCAN single point with band energies (8 atoms, 96 k-points, bands at 126 k-points): 16 s on 16 vCPUs (AMD EPYC).", "r²SCAN single point with band energies (8 atoms, 96 k-points, bands at 4 k-points): 15 s on 4 vCPUs (AMD EPYC).", "r²SCAN+SOC single point with band energies, 5 runs (8 atoms, 80 k-points): from 8 s (bands at 8 k-points) to 80 s (bands at 81 k-points) on 16 vCPUs, summing to 2.6 min.", "Gaussian-process model of a hybrid's correction to the bands, 3 runs: 2 s each on 4 vCPUs (AMD EPYC), summing to 6 s.", "HSE06+SOC single point with band energies, 2 runs (8 atoms, 18 k-points, light settings): 86 s (bands at 12 k-points) and 4.8 min (bands at 18 k-points) on 16 vCPUs.", "r²SCAN+SOC single point with band energies, 3 runs (8 atoms, 80 k-points): from 1.9 min to 2.0 min (both of those: bands at 86 k-points) on 16 vCPUs (Intel Xeon), summing to 5.8 min.", "BoltzTraP2, band interpolation and Boltzmann transport, 3 runs (8 atoms, 12 bands): from 14 s to 25 s (both of those: 473 irreducible k-points) on 4 vCPUs (AMD EPYC), summing to 63 s.", "BoltzTraP2, band interpolation and search for valleys (8 atoms, 12 bands, 220 irreducible k-points): 8 s on 4 vCPUs (AMD EPYC).", "Together these used 4.1 vCPU-hours."]}}